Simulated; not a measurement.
{"formula": "InTi2(PO4)3", "space_group": "R-3c", "property": "spin–orbit splittings at the band edges", "method": {"name": "r²SCAN with spin–orbit coupling", "program": "dft", "known_error": "In our tests on 11 semiconductors with no atom heavier than tellurium, r²SCAN's split-off energies were typically 5% under the measured ones (in Carrier and Wei, arXiv:cond-mat/0403409), while its gaps are usually too narrow, and its spin splittings have had only one test against measurement (Sakano et al., arXiv:1205.3005)."}, "notes": ["The bands, and so the gap, were made self-consistent with spin–orbit coupling, with no atom moved.", "The crystal has an inversion, which with time reversal keeps every level twofold, so no band's spins are split.", "Coordinates of k are in the reciprocal axes of the conventional cell.", "The remaining notes are on the crystal's structure and ground state.", "In our tests on oxides, the gap in r²SCAN with a U missed measured ones by 0.5 eV on average, and was about as often too wide as too narrow."], "values": {"r²SCAN_gap_without_the_coupling_eV": 2.09, "r²SCAN_gap_with_the_coupling_eV": 2.09, "valence_top_at": "zone-boundary point k = (0, 0.5, 1)", "conduction_bottom_at": "near k = (0.25, 0, 0.5)", "valence_spin_splitting_meV": 0, "valence_spin_splitting_coefficient_α_eV_Å": 0, "conduction_spin_splitting_meV": 0, "conduction_spin_splitting_coefficient_α_eV_Å": 0}, "structure": {"cell": {"a": 8.379, "c": 23.479}, "sites": [["In", "6b", 0, 0, 0], ["Ti", "12c", 0, 0, 0.151], ["P", "18e", 0.2818, 0, 0.25], ["O", "36f", 0.0304, 0.1985, 0.8999], ["O", "36f", 0.0585, 0.2103, 0.1986]], "relaxed_in": "r²SCAN+U (U = 1.4 eV on Ti)", "starting_structure": "a guess, made by putting other elements into another crystal's structure, and relaxing or resizing it with learned potentials"}, "ground_state": {"method": "r²SCAN+U", "program": "dft", "energy_above_hull_meV_per_atom": 14, "magnetic_order": "none"}, "notes_on_the_results": {"notes": ["Without the coupling, neither edge is a threefold level that lies clear of the other bands, so no split-off energy is given."]}, "run_times": {"this_property": ["r²SCAN single point (36 atoms, 25 k-points): 16 s on 4 vCPUs (Intel Xeon).", "r²SCAN single point (36 atoms, 108 k-points): 7 s on 16 vCPUs (AMD EPYC).", "r²SCAN single point with band energies, 3 runs (36 atoms, 25 k-points): from 9 s (bands at 36 k-points) to 23 s (bands at 32 k-points) on 16 vCPUs, summing to 47 s.", "r²SCAN+SOC single point with band energies (36 atoms, 25 k-points, with a search for the band edges over many further k-points): 17 s on 16 vCPUs (AMD EPYC).", "Together these used 20 vCPU-minutes."]}}